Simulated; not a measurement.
{"formula": "Y3Ga11", "space_group": "Immm", "property": "electric field gradients and quadrupole couplings", "method": {"name": "r²SCAN", "program": "dft", "known_error": "In our tests on 74 crystals, 83 quadrupole couplings of various elements lay typically 10% from the measured ones, and within 25% four times in five, though small ones can be far off."}, "notes": ["The gradients are for atoms at rest. Vzz is the tensor's principal value of largest size. A coupling is the size of eQVzz/h, for the isotope's tabulated quadrupole moment Q (Stone, IAEA, INDC(NDS)-0833, 2021). A site's number counts its element's sites in the structure's order."], "caution": "Some of these results are doubtful; see the notes after them.", "values": {"sites": {"Y1": {"Vzz_1e21_V_per_m2": -0.6, "asymmetry": 0.77}, "Y2": {"Vzz_1e21_V_per_m2": 1.39, "asymmetry": 0.12}, "Ga1": {"Vzz_1e21_V_per_m2": 7.02, "asymmetry": 0.56, "Vzz_axis": "along b", "isotope": "69Ga", "quadrupole_coupling_size_MHz": 29.0, "highest_NQR_line_MHz": 15.2}, "Ga2": {"Vzz_1e21_V_per_m2": -4.06, "asymmetry": 0.84, "Vzz_axis": "along b", "isotope": "69Ga", "quadrupole_coupling_size_MHz": 16.8, "highest_NQR_line_MHz": 9.31}, "Ga3": {"Vzz_1e21_V_per_m2": -4.23, "asymmetry": 0.93, "Vzz_axis": "at 59° to its shortest bond (to Ga)", "isotope": "69Ga", "quadrupole_coupling_size_MHz": 17.5, "highest_NQR_line_MHz": 9.92}, "Ga4": {"Vzz_1e21_V_per_m2": 1.93, "asymmetry": 0.59, "Vzz_axis": "at 23° to its shortest bond (to Ga)", "isotope": "69Ga", "quadrupole_coupling_size_MHz": 7.99, "highest_NQR_line_MHz": 4.22}}}, "structure": {"cell": {"a": 4.263, "b": 9.779, "c": 12.695}, "sites": [["Y", "2a", 0, 0, 0], ["Y", "4i", 0, 0, 0.3229], ["Ga", "2d", 0.5, 0, 0.5], ["Ga", "4h", 0, 0.2164, 0.5], ["Ga", "8l", 0, 0.2705, 0.1446], ["Ga", "8l", 0, 0.3736, 0.3351]], "relaxed_in": "r²SCAN", "starting_structure": "a calculated one from the Alexandria database"}, "ground_state": {"method": "r²SCAN", "program": "dft", "energy_above_hull_meV_per_atom": 43, "magnetic_order": "none"}, "notes_on_the_results": {"notes": ["By Löwdin's projections, Ga1's p orbital along the axis of Vzz holds 0.53 electrons, and the two across it 0.71 each on average; Ga2's p orbital along the axis of Vzz holds 0.77 electrons, and the two across it 0.65 each on average; Ga3's p orbital along the axis of Vzz holds 0.79 electrons, and the two across it 0.66 each on average. These counts move charge from anions to cations, so they compare only between sites with like neighbours, and to about 0.03 electron. In our tests an imbalance of under 0.2 electron followed the gradient poorly.", "At Y1 and Y2, a coarser mesh of k-points may change the gradient by up to a quarter, or by 0.04 × 10²¹ V/m² where it is small.", "Where the asymmetry is near 1, Vzz's sign and axis say little."]}, "run_times": {"this_property": ["r²SCAN single point with electric field gradients, 2 runs (14 atoms): 10 s (324 k-points) and 21 s (675 k-points) on 16 vCPUs (AMD EPYC).", "r²SCAN single point (14 atoms, 324 k-points): 16 s on 16 vCPUs (AMD EPYC).", "Together these used 13 vCPU-minutes."]}}